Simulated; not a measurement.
{"formula": "KIn2F7", "space_group": "Immm", "property": "electric field gradients and quadrupole couplings", "method": {"name": "r²SCAN", "program": "dft", "known_error": "In our tests on 74 crystals, 83 quadrupole couplings of various elements lay typically 10% from the measured ones, and within 25% four times in five, though small ones can be far off."}, "notes": ["The gradients are for atoms at rest. Vzz is the tensor's principal value of largest size. A coupling is the size of eQVzz/h, for the isotope's tabulated quadrupole moment Q (Stone, IAEA, INDC(NDS)-0833, 2021). A site's number counts its element's sites in the structure's order.", "Spin–orbit coupling is left out, which can move the gradients at and beside In. In our tests it moved some heavy elements' by next to nothing, and Bi's in Bi₂Se₃ by over half.", "The remaining notes are on the crystal's structure and ground state.", "The gap of a halide in r²SCAN is typically 25 to 35% too narrow, by our tests."], "structure": {"cell": {"a": 6.662, "b": 8.186, "c": 10.788}, "sites": [["K", "2a", 0, 0, 0], ["K", "2d", 0.5, 0, 0.5], ["In", "8l", 0, 0.2465, 0.308], ["F", "4h", 0, 0.2004, 0.5], ["F", "4i", 0, 0, 0.2601], ["F", "4j", 0.5, 0, 0.1666], ["F", "16o", 0.1888, 0.2696, 0.1438]], "relaxed_in": "r²SCAN", "starting_structure": "a measured one from the Crystallography Open Database"}, "values": {"sites": {"K1": {"Vzz_1e21_V_per_m2": 1.93, "asymmetry": 0.16, "isotope": "39K", "quadrupole_coupling_size_MHz": 2.81, "highest_NQR_line_MHz": 1.41}, "K2": {"Vzz_1e21_V_per_m2": -1.94, "asymmetry": 0.11, "isotope": "39K", "quadrupole_coupling_size_MHz": 2.82, "highest_NQR_line_MHz": 1.41}, "In": {"Vzz_1e21_V_per_m2": 3.23, "asymmetry": 0.4, "Vzz_axis": "at 20° to its shortest bond (to F)", "isotope": "115In", "quadrupole_coupling_size_MHz": 60.4, "highest_NQR_line_MHz": 9.93}, "F1": {"Vzz_1e21_V_per_m2": 13.1, "asymmetry": 0.38}, "F2": {"Vzz_1e21_V_per_m2": 11.0, "asymmetry": 0.24}, "F3": {"Vzz_1e21_V_per_m2": 12.7, "asymmetry": 0.05}, "F4": {"Vzz_1e21_V_per_m2": 6.09, "asymmetry": 0.5}}}, "ground_state": {"method": "r²SCAN", "program": "dft", "energy_above_hull_meV_per_atom": 0, "magnetic_order": "none"}, "notes_on_the_results": {"notes": ["By Löwdin's projections, In's p orbital along the axis of Vzz holds 0.31 electrons, and the two across it 0.33 each on average. These counts move charge from anions to cations, so they compare only between sites with like neighbours, and to about 0.03 electron. In our tests an imbalance of under 0.2 electron followed the gradient poorly.", "The remaining notes are on the crystal's structure and ground state.", "The crystal's relaxation began in space group P2_1/m with 40 atoms in the primitive cell, and ended within 0.03 Å of the higher symmetry of space group Immm."]}, "run_times": {"this_property": ["r²SCAN single point with electric field gradients (20 atoms, 144 k-points): 15 s on 4 vCPUs (AMD EPYC).", "r²SCAN single point (20 atoms, 144 k-points): 26 s on 4 vCPUs (AMD EPYC).", "Together these used 2.7 vCPU-minutes."]}}